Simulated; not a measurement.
{"formula": "Sm2As4O9", "space_group": "P-1", "property": "relaxed structure and formation energy", "method": {"name": "r²SCAN", "program": "our DFT code", "known_error": "On compounds of trivalent lanthanides with 4f in the core in our tests, it missed measured volumes by 1.5% and five formation enthalpies by 0.1 eV per atom on average. Its competing phases and elements may have used one too. Put on one zero, their energies agreed within 0.13 meV per atom in nine of ten, but about one magnetic run in fifty ended in another state."}, "notes": ["A learned potential took the relaxation's first steps, and DFT finished it. No distortion of lower symmetry was looked for, except any that an order of spins or orbitals brings, so the crystal may be unstable against one.", "The hull is built from a list of measured and predicted phases of these elements, in the same method. Most of those were relaxed by a learned potential and then loosely by DFT, which in a few left the potential's cell as it was.", "A label such as Sm1 counts that element's sites, in the structure's order.", "The formation energy is relative to rhombohedral Sm, black As (not its usual form) and O₂ molecules.", "Our list of phases has no other structure of this formula, so none was compared.", "Sm is calculated as trivalent, with its 4f electrons held in the core, so their moment and levels are left out. Its PAW file is pslibrary's, regenerated with an added f projector that was set by agreement with VASP.", "Holding 4f in the core leaves false steps in formation energy from one lanthanide to the next. In our tests against measurement, and relative to La₂O₃, the sesquioxides in plain r²SCAN are bound too weakly by 0.4 eV for each Pr, 0.25 for Nd and 0.1 for Sm, and too strongly by up to 0.1 for Tb to Er and 0.2 for Tm. Gd's and Lu's, with 4f in the valence, are 0.15 and 0.2 too weak on that scale. The steps are smaller in alloys. The energy above the hull mostly cancels these steps. A frozen 4f shell overstates the lanthanides' contraction. In our r²SCAN tests against measured cells, insulators' volumes were typically 2% too large with Pr or Nd and 1 to 2% too small with Dy to Tm, against 0.5% too large with Y, La or Lu. Sm's empty 4f level may really lie below the conduction band, and narrow the gap.", "The gap in r²SCAN is usually too narrow, unless a real 4f level lies inside it."], "structure": {"cell": {"a": 6.825, "b": 7.588, "c": 9.661, "alpha": 96.01, "beta": 104.06, "gamma": 104.44}, "sites": [["Sm", "2i", 0.2212, 0.0319, 0.4072], ["Sm", "2i", 0.2512, 0.5581, 0.3813], ["As", "2i", 0.1805, 0.2745, 0.0672], ["As", "2i", 0.2484, 0.4197, 0.7119], ["As", "2i", 0.3074, 0.8502, 0.705], ["As", "2i", 0.3188, 0.7408, 0.0837], ["O", "2i", 0.0032, 0.7258, 0.3306], ["O", "2i", 0.1007, 0.8215, 0.9967], ["O", "2i", 0.1278, 0.9601, 0.6261], ["O", "2i", 0.1335, 0.6036, 0.6426], ["O", "2i", 0.1782, 0.5158, 0.1183], ["O", "2i", 0.2202, 0.2494, 0.2474], ["O", "2i", 0.3433, 0.3704, 0.5604], ["O", "2i", 0.367, 0.8384, 0.2625], ["O", "2i", 0.4094, 0.8323, 0.5522]], "relaxed_in": "r²SCAN", "before_relaxation": {"source": "a calculated one from the Materials Project", "space_group": "P-1", "cell": {"a": 6.826, "b": 7.585, "c": 9.614, "alpha": 96.15, "beta": 103.98, "gamma": 104.49}, "sites": [["Sm", "2i", 0.2217, 0.0323, 0.4074], ["Sm", "2i", 0.2519, 0.5578, 0.3804], ["As", "2i", 0.1781, 0.272, 0.0639], ["As", "2i", 0.2486, 0.4207, 0.714], ["As", "2i", 0.3084, 0.8508, 0.7069], ["As", "2i", 0.3234, 0.741, 0.0817], ["O", "2i", 0.0041, 0.7256, 0.3284], ["O", "2i", 0.1047, 0.8198, 0.9918], ["O", "2i", 0.1274, 0.9603, 0.6274], ["O", "2i", 0.1332, 0.6038, 0.6442], ["O", "2i", 0.1828, 0.5156, 0.1161], ["O", "2i", 0.2244, 0.2491, 0.2462], ["O", "2i", 0.3431, 0.3706, 0.5609], ["O", "2i", 0.3691, 0.8394, 0.2618], ["O", "2i", 0.4085, 0.8319, 0.5519]]}}, "values": {"formation_energy_eV_per_atom": -2.219, "energy_above_hull_meV_per_atom": 2, "band_gap_eV": 3.69, "gap_is_direct": false, "least_direct_gap_eV": 3.76, "density_g_per_cm3": 5.34, "volume_Å3_per_atom": 15.42, "magnetic_order_without_4f_moments": "none", "dimensions_of_bonding": 3, "is_polar": false, "nearest_neighbours_Å": {"As–O": 1.72, "Sm–O": 2.34}, "neighbours": {"Sm1": "8 O at 2.34 to 2.65 Å", "Sm2": "9 O at 2.35 to 2.84 Å", "As1, As2, As3 and As4": "3 O at 1.72 to 1.89 Å [AsO₃ trigonal pyramid]", "O1, O3, O6 and O8": "1 As at 1.72 to 1.73 Å and 2 Sm at 2.34 to 2.57 Å", "O2": "2 As at 1.80 Å (136° apart)", "O4": "2 As at 1.87 and 1.89 Å (117° apart) and 2 Sm at 2.55 and 2.84 Å", "O5": "2 As at 1.85 Å (134° apart) and 1 Sm at 2.44 Å", "O7 and O9": "1 As at 1.78 Å and 3 Sm at 2.35 to 2.65 Å"}, "shortest_distances_of_other_pairs_Å": {"Sm–Sm": 3.64}, "lowest_mixture_of_other_formulas": [{"formula": "SmAsO4", "space_group": "I4_1/amd", "share_of_atoms": 0.8, "formation_energy_eV_per_atom": -2.601, "structure_is_from": "the Materials Project"}, {"formula": "As2O3", "space_group": "P2_1/c", "share_of_atoms": 0.111, "formation_energy_eV_per_atom": -1.265, "structure_is_from": "the Materials Project"}, {"formula": "As", "share_of_atoms": 0.089}], "energy_above_that_mixture_meV_per_atom": 2}, "notes_on_the_results": {"notes": ["Through its 8 O, Sm1 shares a face with 1 Sm, edges with 4 Sm and 1 As, and corners with 6 As. Through its 9 O, Sm2 shares a face with 1 Sm, edges with 4 Sm and 5 As, and corners with 2 As. Through their 3 O, As1 and As4 each share an edge with 1 Sm, and corners with 1 Sm and 2 As (As–O–As 134 to 136°). Through their 3 O, As2 and As3 each share edges with 2 Sm, and corners with 3 Sm and 1 As (As–O–As 117°).", "The relaxed crystal is itself among the listed phases, one from the Materials Project, and the Materials Project or the COD lists a sample in its space group.", "No moments survive from a start with parallel spins.", "The band gap is indirect, from a point near k = (0.3, 0.02, 0.14) to Γ. The least direct gap lies at Γ. Here k is in the reciprocal axes of the conventional cell."]}, "run_times": {"relaxation_and_ground_state": ["The learned potential PET-OMat, first guess at the structure, which DFT may not use (30 atoms): 14 s on 4 vCPUs (AMD EPYC).", "Our DFT code, r²SCAN single point, 2 runs (30 atoms): 23 s (24 k-points, spin-polarised) and 27 s (96 k-points) on 16 vCPUs (AMD EPYC).", "Our DFT code, r²SCAN relaxation (30 atoms, 24 k-points, 7 steps): 24 s on 16 vCPUs (AMD EPYC).", "Our DFT code, r²SCAN single point with band energies, 2 runs (30 atoms, 24 k-points): 18 s (bands at 31 k-points) and 26 s (bands at 93 k-points) on 16 vCPUs (AMD EPYC).", "Together these used 32 vCPU-minutes."]}}